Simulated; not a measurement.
{"formula": "BaCdAsF", "space_group": "P4/nmm", "property": "lattice thermal conductivity", "of": {"temperature_K": 300}, "method": {"name": "the phonons' Boltzmann equation with three-phonon, four-phonon and isotope scattering, and wave-like tunnelling between branches, on forces from r²SCAN", "program": "The DFT code, phono3py 4.13 and FourPhonon 1.3, with our own scripts for the force constants", "known_error": "In our test of r²SCAN near 300 K on 44 crystals that are bonded in three dimensions, it lay typically 13% above single crystals' measured values and 50% above polycrystals', and one in ten was off by a factor of 2."}, "notes": ["The crystal is taken as perfectly ordered, and any mixing of its elements on one kind of site, as in a solid solution, would usually lower the conductivity, and greatly if their masses differ widely.", "The conductivity is a mean over directions, for the perfect lattice as it is at 0 K, whether or not that survives to this temperature.", "The force constants were fitted to the forces in 90 randomly displaced supercells, with Born charges found by perturbation theory with r²SCAN.", "The strongest bonds set the cubic forces' share, which says little of a loosely held atom.", "The carriers' medians are weighted by the heat that each mode carries, and that of the free path needn't be the product of the other two. These medians follow whichever modes still carry the heat, so more scattering can raise them.", "Branches are counted from the lowest at each wavevector.", "The phonons' mesh has 1,183 wavevectors, and a listed mode's share of the heat is that of all its equivalent wavevectors together. The modes nearest Γ also stand for the longer waves that the mesh misses, so their shares, and those of the lowest frequencies, depend on the mesh.", "Tunnelling between branches is in the conductivity, and is left out of the shares of the heat and of the medians.", "Wavevectors q are in the reciprocal axes of the conventional cell.", "The remaining notes are on the crystal's structure and ground state.", "The gap in r²SCAN is typically 20 to 30% too narrow, by our tests."], "values": {"conductivity_W_per_m_K": 3.1, "conductivity_by_axis_W_per_m_K": {"a": 3.6, "b": 3.6, "c": 2.2}, "isotopically_pure_conductivity_W_per_m_K": 3.2, "conductivity_in_100_nm_grains_W_per_m_K": 2.1, "conductivity_by_axis_within_one_100_nm_grain_W_per_m_K": {"a": 2.5, "b": 2.5, "c": 1.3}, "frequency_below_which_heat_is_carried_in_100_nm_grains_cm-1": {"50%": 50, "90%": 124}, "percent_of_heat_by_the_lowest_three_branches_in_100_nm_grains": 63, "lattice_thermal_diffusivity_mm2_per_s": 1.9, "isochoric_heat_capacity_MJ_per_m3_K": 1.69, "heat_carriers": {"median_free_path_nm": 32, "median_speed_km_per_s": 1.9, "median_lifetime_ps": 15, "percent_of_heat_capacity_that_carries_half_the_heat": 1.2}, "frequency_below_which_heat_is_carried_cm-1": {"50%": 39, "90%": 89}, "percent_of_heat_by_frequency_cm-1": {"0 to 20": 14, "20 to 40": 36, "40 to 60": 25, "60 to 80": 12, "80 to 100": 4, "100 to 120": 1, "120 to 140": 1, "140 to 160": 1, "160 to 180": 0, "180 to 200": 1, "over 200": 5}, "percent_of_heat_by_branch": {"1": 23, "2": 19, "3": 31, "4": 4, "5": 5, "6": 4, "7 to 24": 13}, "modes_that_carry_the_most_heat": [{"branch": 3, "at": "q = (1/13, 0, 0)", "equivalent_wavevectors": 4, "frequency_cm-1": 24, "speed_km_per_s": 4.1, "lifetime_ps": 75, "percent_of_heat": 6.0}, {"branch": 3, "at": "q = (0, 0, 1/7)", "equivalent_wavevectors": 2, "frequency_cm-1": 16, "speed_km_per_s": 3.1, "lifetime_ps": 240, "percent_of_heat": 4.6}, {"branch": 3, "at": "q = (1/13, 0, 1/7)", "equivalent_wavevectors": 8, "frequency_cm-1": 29, "speed_km_per_s": 3.8, "lifetime_ps": 33, "percent_of_heat": 3.7}, {"branch": 1, "at": "q = (1/13, 0, 1/7)", "equivalent_wavevectors": 8, "frequency_cm-1": 14, "speed_km_per_s": 1.8, "lifetime_ps": 100, "percent_of_heat": 2.6}, {"branch": 1, "at": "q = (1/13, 0, 0)", "equivalent_wavevectors": 4, "frequency_cm-1": 11, "speed_km_per_s": 1.9, "lifetime_ps": 120, "percent_of_heat": 2.1}, {"branch": 3, "at": "q = (1/13, 1/13, 0)", "equivalent_wavevectors": 4, "frequency_cm-1": 30, "speed_km_per_s": 3.6, "lifetime_ps": 38, "percent_of_heat": 2.0}, {"branch": 3, "at": "q = (1/13, 1/13, 1/7)", "equivalent_wavevectors": 8, "frequency_cm-1": 35, "speed_km_per_s": 3.5, "lifetime_ps": 22, "percent_of_heat": 1.9}, {"branch": 3, "at": "q = (2/13, 1/13, 1/7)", "equivalent_wavevectors": 16, "frequency_cm-1": 51, "speed_km_per_s": 3.2, "lifetime_ps": 13, "percent_of_heat": 1.6}], "heat_capacity_weighted_anharmonic_linewidth_percent_of_frequency": 2.6, "cubic_forces_at_classical_thermal_displacements_percent_of_harmonic": 23, "four_phonon_percent_of_heat_carrying_phonons_scattering": 7, "tunnelling_percent_of_conductivity": 3}, "structure": {"origin_choice": 2, "cell": {"a": 4.426, "c": 9.58}, "sites": [["Ba", "2c", 0.25, 0.25, 0.3467], ["Cd", "2a", 0.75, 0.25, 0], ["As", "2c", 0.25, 0.25, 0.8237], ["F", "2b", 0.75, 0.25, 0.5]], "relaxed_in": "r²SCAN", "starting_structure": "a calculated one from the Materials Project"}, "ground_state": {"method": "r²SCAN", "program": "dft", "energy_above_hull_meV_per_atom": 0, "magnetic_order": "none"}, "notes_on_the_results": {"notes": ["The conductivity would be 8% higher without four-phonon scattering, and 2% lower in the relaxation-time approximation.", "Our own correction for the longest sound waves, which phono3py's mesh samples poorly, gives 11% of the conductivity.", "The grains' walls are taken to scatter every phonon. The conductivity in grains includes 0.10 W/(m K) of tunnelling, which was calculated again with the walls' scattering added to the modes' widths. The values by axis within one grain include tunnelling.", "Tunnelling isn't calculated again for the mean values without four-phonon scattering and with one isotope of each element, but is held at 0.10 W/(m K).", "By the fitted force constants, the lowest optical mode at Γ is 56 cm⁻¹, moving the atoms mostly perpendicular to c, with 46% of its kinetic energy on Ba and 43% on Cd; and the lowest mode of the waves that double the cell, at Z, is 34 cm⁻¹, moving the atoms mostly perpendicular to c, with 67% of its kinetic energy on Cd and 28% on As. Under 40 cm⁻¹ the fit can be off by tens of cm⁻¹, and can hide a weak instability. A mode can be low because its atoms are heavy, so these shares needn't show which atom is held most loosely.", "A separate calculation of its harmonic spectrum, by frozen waves, found no imaginary mode at its own wavevectors."]}, "run_times": {"this_property": ["Drawing of randomly displaced supercells: 1 s on 4 vCPUs (AMD EPYC).", "r²SCAN single point, 56 runs: from 11 s (40 atoms, 2×2×2 k-mesh) to 30 s (40 atoms, 3×3×3 k-mesh) on 16 vCPUs (AMD EPYC), summing to 14 min.", "r²SCAN single point, 38 runs: from 21 s (24 atoms, 12 k-points) to 48 s (40 atoms, 6 k-points) on 4 vCPUs (AMD EPYC), summing to 18 min.", "r²SCAN DFPT permittivity and Born charges with their ground state (8 atoms, 128 k-points, 432-point k-mesh for the density and further k-points of its own for the field's response): 46 s on 16 vCPUs (AMD EPYC).", "phono3py and FourPhonon, phonon Boltzmann transport with three-phonon scattering and randomly sampled four-phonon processes, after a fit of force constants to given forces (8 atoms, 1,183 three-phonon q-points): 2.0 min on 16 vCPUs (AMD EPYC).", "Together these used 5.6 vCPU-hours."]}}